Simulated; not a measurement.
{"formula": "Mn3IrGe", "space_group": "P2_13", "property": "orbital make-up of the electronic states", "method": {"name": "r²SCAN, with Löwdin's projections of the states", "program": "our DFT code", "known_error": "In our tests on 61 crystals, our DFT code and VASP agreed within 0.05 eV on a centre and 1 point on a share nine times in ten, but another choice of orbitals often changes a share by 10 to 60% of itself, and typically moves a centre by 0.1 eV, or by 0.3 for an early metal's d and 0.7 for a metal's p."}, "notes": ["Our DFT code projects the states on free atoms' orbitals, made orthogonal by Löwdin's method, and our own script averages over energy, so counts and shares are approximate.", "A shell's centre is the mean energy of the middle 80% of its filled states, over all its element's atoms, and its marks are the means around their 10% and 90% points. Its count includes its share of the bonds, so a formally empty shell has one too.", "Energies are from the Fermi level, and states are counted down to −12 eV, or −17 for Ge 4s and Ge 4p. A shell may have gaps between its marks, so its centre is a mean and needn't be a level. Weight in a distant band can pull a mark far out, and the centre too.", "Densities of states are of both spins, and are converged to about 5%, except beside narrow peaks and in dips. Those at the Fermi level are averaged over about 0.1 eV, so beside a steep edge they take in its tail.", "The rest of the states lies in shells that aren't named, such as most elements' outer s, or in no orbital, as between the atoms. Most metals' empty p shells aren't projected on, so their neighbours' counts and shares take in part of that weight.", "These states are calculated without spin–orbit coupling, which would split Ir 5d.", "The remaining notes are on the crystal's structure and ground state.", "A non-collinear magnetic order, of which none was calculated, may be lower.", "r²SCAN can give a metal moments that are too large, or that the real one lacks, and can choose the wrong order.", "r²SCAN's large moments on Mn made several metals' volumes over 5% too large in our tests."], "caution": "The crystal's structure or ground state is in some doubt; see the notes after the results.", "structure": {"cell": {"a": 6.638}, "sites": [["Mn", "12b", 0.0472, 0.1314, 0.7937], ["Ir", "4a", 0.5642, 0.5642, 0.5642], ["Ge", "4a", 0.1891, 0.1891, 0.1891]], "relaxed_in": "r²SCAN", "starting_structure": "a calculated one from the Materials Project"}, "values": {"filled_shells": {"Mn 3d": {"electrons_per_atom": 5.6, "centre_eV": -3.29, "lower_mark_eV": -4.9, "upper_mark_eV": -1.3}, "Ir 5d": {"electrons_per_atom": 8.2, "centre_eV": -3.6, "lower_mark_eV": -5.8, "upper_mark_eV": -1.5}, "Ge 4s": {"electrons_per_atom": 1.5, "centre_eV": -10.17, "lower_mark_eV": -11.5, "upper_mark_eV": -4.1}, "Ge 4p": {"electrons_per_atom": 3.3, "centre_eV": -4.68, "lower_mark_eV": -7.0, "upper_mark_eV": -1.2}}, "states_at_the_fermi_level_per_eV_per_atom": 0.47, "mean_states_per_eV_per_atom_in_ranges_from_the_fermi_level": {"−1.5 to 0 eV": 0.51, "−0.3 to 0 eV": 0.35, "0 to 0.3 eV": 0.45, "0 to 1.5 eV": 0.78}, "shares_at_the_fermi_level_percent": {"Mn 3d": 57, "Ir 5d": 12, "Ge 4p": 9, "Ge 4s": 1, "the rest": 21}, "states_at_the_fermi_level_per_eV_per_atom_of_its_element": {"Mn 3d": 0.45, "Ir 5d": 0.29, "Ge 4s": 0.026, "Ge 4p": 0.21}}, "ground_state": {"method": "r²SCAN", "program": "our DFT code", "energy_above_hull_meV_per_atom": 0, "magnetic_order": "ferrimagnetic", "kind_of_order_is_decided_in_this_method": false}, "notes_on_the_results": {"notes": ["Within 1.5 eV of the Fermi level the density of states, per eV and atom and averaged over about 0.1 eV, is highest (1.12) at the upper end of that range. Within 1.5 eV of the Fermi level it is lowest (0.34) at −0.20 eV.", "The remaining notes are on the crystal's structure and ground state.", "The magnetic order is undecided, since the lowest states are too close to rank with confidence.", "In its magnetic order, a distortion strains the crystal by up to 1.6% and shifts atoms by up to 0.07 Å, which is averaged out in the structure that is given."]}, "run_times": {"this_property": ["Our DFT code, r²SCAN single point with density of states (20 atoms, 6×6×6 k-mesh, 10×10×10 k-mesh for the density of states, spin-polarised): 8.4 min on 16 vCPUs (AMD EPYC)."]}}